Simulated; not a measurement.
{"formula": "BiAl(PO4)2", "space_group": "C2/m", "property": "orbital make-up of the electronic states", "method": {"name": "r²SCAN, with Löwdin's projections of the states", "program": "our DFT code", "known_error": "In our tests on 61 crystals, our DFT code and VASP agreed within 0.05 eV on a centre and 1 point on a share nine times in ten, but another choice of orbitals often changes a share by 10 to 60% of itself, and typically moves a centre by 0.1 eV, or by 0.3 for an early metal's d and 0.7 for a metal's p."}, "notes": ["Our DFT code projects the states on free atoms' orbitals, made orthogonal by Löwdin's method, and our own script averages over energy, so counts and shares are approximate.", "A shell's centre is the mean energy of the middle 80% of its filled states, over all its element's atoms, and its marks are the means around their 10% and 90% points. Its count includes its share of the bonds, so a formally empty shell has one too.", "What a shell has below the lowest energy that is counted, as in the 2s bands of N, O and F, is left out, so its count can be short.", "Energies are from the valence-band top, and states are counted down to −12 eV, or −17 for Bi 6s. A shell may have gaps between its marks, so its centre is a mean and needn't be a level. Weight in a distant band can pull a mark far out, and the centre too.", "The shares of the highest filled and the lowest empty state are means over any states that are degenerate with them. Those within 0.3 eV can differ, since a flatter band nearby can outweigh that state.", "The rest of the states lies in shells that aren't named, such as most elements' outer s, or in no orbital, as between the atoms.", "These states are calculated without spin–orbit coupling, which would split Bi 6p.", "The remaining notes are on the crystal's structure and ground state.", "With spin–orbit coupling a gap in r²SCAN is usually too narrow, so it needn't be nearer the real one than the gap without."], "structure": {"cell": {"a": 7.886, "b": 5.163, "c": 6.901, "beta": 92.34}, "sites": [["Bi", "2a", 0, 0, 0], ["Al", "2c", 0, 0, 0.5], ["P", "4i", 0.3592, 0, 0.7198], ["O", "4i", 0.2253, 0, 0.5594], ["O", "4i", 0.2951, 0, 0.9269], ["O", "8j", 0.0282, 0.2534, 0.2973]], "relaxed_in": "r²SCAN", "starting_structure": "a calculated one from the Alexandria database"}, "values": {"filled_shells": {"Bi 6s": {"electrons_per_atom": 1.9, "centre_eV": -8.17, "lower_mark_eV": -10.2, "upper_mark_eV": -1.0}, "Bi 6p": {"electrons_per_atom": 1.1, "centre_eV": -4.16, "lower_mark_eV": -6.7, "upper_mark_eV": -2.2}, "Al 3p": {"electrons_per_atom": 0.7, "centre_eV": -5.63, "lower_mark_eV": -8.6, "upper_mark_eV": -2.6}, "P 3p": {"electrons_per_atom": 1.1, "centre_eV": -5.21, "lower_mark_eV": -6.8, "upper_mark_eV": -2.6}, "O 2p": {"electrons_per_atom": 5.1, "centre_eV": -2.93, "lower_mark_eV": -6.8, "upper_mark_eV": -0.5}}, "shares_within_0.3_eV_of_the_valence_band_top_percent": {"O 2p": 94, "Bi 6s": 4, "the rest": 2}, "shares_within_0.3_eV_of_the_conduction_band_bottom_percent": {"Bi 6p": 76, "O 2p": 13, "Al 3p": 2, "P 3p": 1, "the rest": 8}, "shares_of_the_highest_filled_state_percent": {"O 2p": 98, "the rest": 1}, "shares_of_the_lowest_empty_state_percent": {"Bi 6p": 73, "O 2p": 11, "Al 3p": 3, "P 3p": 1, "the rest": 12}}, "ground_state": {"method": "r²SCAN", "program": "our DFT code", "energy_above_hull_meV_per_atom": 24, "magnetic_order": "none"}, "notes_on_the_results": {"notes": ["The remaining notes are on the crystal's structure and ground state.", "Without spin–orbit coupling, a wide gap in r²SCAN of an oxide of Bi is typically within about 10% of the measured edge of absorption."]}, "run_times": {"this_property": ["Our DFT code, r²SCAN single point with density of states (12 atoms, 144 k-points, 1,352-point k-mesh for the density of states): 17 s on 16 vCPUs (AMD EPYC)."]}}